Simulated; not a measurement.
{"formula": "C16H14Cu2I2S2", "space_group": "P-1", "property": "orbital make-up of the electronic states", "method": {"name": "r²SCAN+rVV10, with Löwdin's projections of the states", "program": "our DFT code", "known_error": "In our tests on 61 crystals, our DFT code and VASP agreed within 0.05 eV on a centre and 1 point on a share nine times in ten, but another choice of orbitals often changes a share by 10 to 60% of itself, and typically moves a centre by 0.1 eV, or by 0.3 for an early metal's d and 0.7 for a metal's p."}, "notes": ["Our DFT code projects the states on free atoms' orbitals, made orthogonal by Löwdin's method, and our own script averages over energy, so counts and shares are approximate.", "A shell's centre is the mean energy of the middle 80% of its filled states, over all its element's atoms, and its marks are the means around their 10% and 90% points. Its count includes its share of the bonds, so a formally empty shell has one too.", "Energies are from the valence-band top, and states are counted down to −12 eV, or −17 for C 2p, S 3p and I 5p. A shell may have gaps between its marks, so its centre is a mean and needn't be a level. Weight in a distant band can pull a mark far out, and the centre too.", "The shares of the highest filled and the lowest empty state are means over any states that are degenerate with them. Those within 0.3 eV can differ, since a flatter band nearby can outweigh that state.", "The rest of the states lies in shells that aren't named, such as most elements' outer s, or in no orbital, as between the atoms. Most metals' empty p shells aren't projected on, so their neighbours' counts and shares take in part of that weight.", "These states are calculated without spin–orbit coupling, which would split I 5p.", "The remaining notes are on the crystal's structure and ground state.", "r²SCAN binds monovalent Cu in halides too weakly against divalent Cu and the metal, by 0.3 to 0.5 eV for each Cu atom in our tests against measurement. So it makes the real CuCl, CuBr and CuI unstable, and halides with less Cu too stable.", "r²SCAN+rVV10 puts Cu's and Ag's filled d levels too high, so such a compound's gap is typically 0.6 to 1.1 eV too narrow, and can close."], "caution": "The crystal's structure or ground state is in some doubt; see the notes after the results.", "values": {"filled_shells": {"Cu 3d": {"electrons_per_atom": 9.8, "centre_eV": -1.35, "lower_mark_eV": -3.1, "upper_mark_eV": -0.3}, "C 2p": {"electrons_per_atom": 3.1, "centre_eV": null, "lower_mark_eV": null, "upper_mark_eV": -2.1}, "H 1s": {"electrons_per_atom": 0.7, "centre_eV": -6.68, "lower_mark_eV": -10.2, "upper_mark_eV": -3.8}, "S 3p": {"electrons_per_atom": 4.0, "centre_eV": null, "lower_mark_eV": null, "upper_mark_eV": -1.1}, "I 5p": {"electrons_per_atom": 5.5, "centre_eV": -2.7, "lower_mark_eV": -4.3, "upper_mark_eV": -0.3}}, "shares_within_0.3_eV_of_the_valence_band_top_percent": {"Cu 3d": 55, "I 5p": 27, "S 3p": 12, "C 2p": 5, "the rest": 2}, "shares_within_0.3_eV_of_the_conduction_band_bottom_percent": {"C 2p": 72, "S 3p": 10, "H 1s": 1, "I 5p": 1, "Cu 3d": 1, "the rest": 15}, "shares_of_the_highest_filled_state_percent": {"Cu 3d": 55, "I 5p": 25, "S 3p": 13, "C 2p": 6, "the rest": 1}, "shares_of_the_lowest_empty_state_percent": {"C 2p": 67, "S 3p": 17, "H 1s": 1, "Cu 3d": 1, "the rest": 14}}, "structure": {"cell": {"a": 7.207, "b": 12.158, "c": 12.431, "alpha": 116.9, "beta": 106.69, "gamma": 95.01}, "sites": [["Cu", "2i", 0.0913, 0.4863, 0.0974], ["Cu", "2i", 0.399, 0.3866, 0.9472], ["C", "2i", 0.0094, 0.5152, 0.4615], ["C", "2i", 0.0334, 0.5485, 0.3679], ["C", "2i", 0.0495, 0.1819, 0.1606], ["C", "2i", 0.0913, 0.8996, 0.6173], ["C", "2i", 0.1251, 0.3139, 0.2385], ["C", "2i", 0.1282, 0.8957, 0.5121], ["C", "2i", 0.1664, 0.102, 0.1784], ["C", "2i", 0.2058, 0.997, 0.7426], ["C", "2i", 0.2807, 0.9897, 0.5327], ["C", "2i", 0.3168, 0.3654, 0.3339], ["C", "2i", 0.357, 0.1527, 0.2743], ["C", "2i", 0.3609, 0.0896, 0.7631], ["C", "2i", 0.3984, 0.0863, 0.6575], ["C", "2i", 0.4312, 0.2843, 0.3513], ["C", "2i", 0.4491, 0.1718, 0.028], ["C", "2i", 0.4855, 0.0515, 0.011], ["H", "2i", -0.0289, 0.828, 0.6028], ["H", "2i", 0.0712, 0.3967, 0.651], ["H", "2i", 0.1012, 0.8572, 0.9119], ["H", "2i", 0.0354, 0.8224, 0.4141], ["H", "2i", 0.108, -0.0007, 0.1185], ["H", "2i", 0.1843, 0.6048, 0.3982], ["H", "2i", 0.1747, 0.9983, 0.8229], ["H", "2i", 0.2928, 0.1738, 0.0145], ["H", "2i", 0.3071, -0.0113, 0.4507], ["H", "2i", 0.378, 0.4676, 0.3933], ["H", "2i", 0.4477, 0.0904, 0.2883], ["H", "2i", 0.4185, 0.6757, 0.5763], ["H", "2i", 0.4584, 0.7487, 0.8755], ["H", "2i", 0.5183, 0.1589, 0.6735], ["S", "2i", 0.0301, 0.5909, 0.7942], ["S", "2i", 0.4788, 0.7858, 0.0806], ["I", "2i", -0.0025, 0.7012, 0.1398], ["I", "2i", 0.5052, 0.459, 0.8011]], "relaxed_in": "r²SCAN+rVV10", "starting_structure": "a measured one from the Crystallography Open Database"}, "ground_state": {"method": "r²SCAN+rVV10", "program": "our DFT code", "energy_above_hull_meV_per_atom": 194, "magnetic_order": "none"}, "notes_on_the_results": {"notes": ["Part of C 2p lies far down, among the s bands, which pull its lower mark down to −12.1 eV, and can pull its centre too, which comes out at −6.11 eV, so neither is given as a value.", "Part of S 3p lies far down, among the s bands, which pull its lower mark down to −8.7 eV, and can pull its centre too, which comes out at −4.57 eV, so neither is given as a value.", "The remaining notes are on the crystal's structure and ground state.", "Its volume ends 5% smaller than in the measured structure from which it began."]}, "run_times": {"this_property": ["Our DFT code, r²SCAN+rVV10 single point with density of states (72 atoms, 36 k-points, 288-point k-mesh for the density of states): 22 min on 16 vCPUs (Intel Xeon)."]}}